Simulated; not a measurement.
{"formula": "TiPdSi", "space_group": "Pnma", "property": "vacancy", "of": {"defect": "Si vacancy", "charge": 0}, "method": {"name": "r²SCAN supercell, relaxed in a fixed cell", "program": "dft", "known_error": "In 25 pure metals the vacancy's energy was 0.3 eV from the measured one on average and up to 1.1 eV off; no alloy or metallic compound was checked, and of magnetic compounds only two oxides, whose O vacancies were 0.3 and 0.9 eV too high."}, "notes": ["It is in a supercell of 48 atoms that repeats every 9.7 Å.", "In the compound the chemical potential of Si is at most its element's, and wherever it is lower, the vacancy costs less by as much."], "structure": {"cell": {"a": 6.335, "b": 3.767, "c": 7.388}, "sites": [["Ti", "4c", 0.0293, 0.25, 0.1763], ["Pd", "4c", 0.1453, 0.25, 0.5622], ["Si", "4c", 0.2549, 0.25, 0.8741]], "relaxed_in": "r²SCAN", "starting_structure": "a calculated one from the Materials Project"}, "values": {"formation_energy_with_its_atom_put_in_its_element_eV": 3.21, "the_same_with_no_atom_moved_eV": 3.51, "element_as": "Si (space group Fd-3m)", "change_of_net_moment_muB": 0.0}, "ground_state": {"method": "r²SCAN", "program": "dft", "energy_above_hull_meV_per_atom": 0, "magnetic_order": "none"}, "notes_on_the_results": {"notes": ["Relaxing moves the nearest atoms: 4 Pd by between 0.19 Å inwards and 0.04 Å outwards; 5 Ti by between 0.12 Å inwards and 0.05 Å outwards.", "A learned potential (PET-OMat) gave DFT its first guess, and found no other low minimum by pushing the atoms around this vacancy."]}, "run_times": {"this_property": ["The learned potential PET-OMat, relaxations of a supercell with a vacancy (47 atoms, 1 defect position): 24 s on 16 vCPUs (Intel Xeon).", "r²SCAN relaxation in a fixed cell, 2 runs (3×3×3 k-mesh): 31 s (48 atoms, 4 steps) and 61 s (47 atoms, 7 steps) on 16 vCPUs (AMD EPYC).", "r²SCAN single point, 5 runs: from 15 s (12 atoms, 864 k-points) to 2.4 min (47 atoms, 3×3×3 k-mesh, spin-polarised) on 16 vCPUs, summing to 6.8 min.", "r²SCAN single point (12 atoms, 108 k-points): 10 s on 4 vCPUs (AMD EPYC).", "Together these used 2.3 vCPU-hours.", "Its runs, timed or not, include those on the perfect crystal, but not any shared ones behind its element's energy."]}}